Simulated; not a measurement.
{"formula": "Bi2Se2S", "space_group": "Pnma", "property": "point defect", "of": {"defect": "Sn on Bi's site", "site": ["Bi", "4c", 0.0131, 0.25, 0.1656]}, "method": {"name": "HSE06 supercell at one k-point, with the atoms held where r²SCAN+rVV10 left them after a search in PBEsol, and corrected for its size", "program": "VASP 6.6.1, with our DFT code for the band gap and the permittivities, and pydefect 0.10.1 for the correction"}, "notes": ["Only the nearest neighbours are listed, so longer bonds may be left out.", "The remaining notes are on the crystal's structure and ground state.", "Without spin–orbit coupling, the gap in r²SCAN+rVV10 of a compound of Pb, Bi or Po can be far wider than the real one, as it is in PbTe and Bi₂Te₃.", "With spin–orbit coupling a gap in r²SCAN+rVV10 is usually too narrow, so it needn't be nearer the real one than the gap without."], "caution": "Some of these results are doubtful; see the notes after them.", "structure": {"cell": {"a": 11.651, "b": 4.084, "c": 11.366}, "sites": [["Bi", "4c", 0.0131, 0.25, 0.1656], ["Bi", "4c", 0.3387, 0.25, 0.9627], ["Se", "4c", 0.0526, 0.25, 0.6337], ["Se", "4c", 0.2217, 0.25, 0.2994], ["S", "4c", 0.3815, 0.25, 0.5546]], "relaxed_in": "r²SCAN+rVV10", "starting_structure": "a calculated one from the Materials Project"}, "values": {"host_band_gap_eV": 1.54, "stable_charges": [1, -1], "further_charges_may_be_stable": true, "transition_levels": [{"charges": "+1/-1", "above_valence_band_eV": 0.67, "below_conduction_band_eV": 0.87}]}, "ground_state": {"method": "r²SCAN+rVV10", "program": "our DFT code", "energy_above_hull_meV_per_atom": 9, "magnetic_order": "none"}, "notes_on_the_results": {"notes": ["Charges from +1 to −1 were calculated, in a supercell of 60 atoms whose images lie 11.4 Å apart. There, at one mean-value k-point, away from Γ, VASP relaxed ten defect structures with PBEsol, and then, with r²SCAN+rVV10, the best at each charge that the defect held. A relaxation stops, often at its first step in the second functional, once it is predicted to gain under 4 meV more in the first or 8 meV in the second, and that gain is counted. One that runs out of steps may have up to 50 meV left. The size correction (after Kumagai and Oba) uses a static permittivity of 21 to 110 by axis. Of two sites it is on the one that is lowest at a charge of −1, by 0.06 eV in PBEsol. Its other charges were started only there, and on another site its levels may differ.", "VASP then ran HSE06 on three of the defect's structures and on the perfect cell, with the atoms held. Those are the states that were stable in r²SCAN or might become so, and the hybrid hasn't tested any other charge. The valence-band top is the perfect cell's highest level, moved by r²SCAN's step from its k-point to the true top, and the gap of 1.5 eV is HSE06's by our DFT code. These values leave out spin–orbit coupling, which narrows the ground state's gap by 0.47 eV.", "As the Fermi level rises through the gap, the defect's charge goes from +1 to −1. (+1/−1) lies 0.67 eV above the valence-band top and 0.87 eV below the conduction-band bottom. It takes more than one electron at once, but there the charge 0 lies 0.05 eV higher, so near that a negative U isn't shown.", "Counting from the valence-band top, the study from r²SCAN+rVV10's energies, in the same gap, has (+1/−1) at 0.67 eV.", "At a charge of −1, it has 3 S at 2.73 to 2.93 Å and 4 Se at 2.90 to 3.45 Å, where Bi had 3 S at 2.70 to 2.93 Å and 4 Se at 2.87 to 3.42 Å. At a charge of +1, it has 3 S at 2.55 to 2.71 Å and 3 Se at 2.68 to 3.02 Å, where Bi had 3 S at 2.70 to 2.93 Å and 4 Se at 2.87 to 3.42 Å (of which 1 Se is now 3.74 Å away), and lies 0.3 Å off the site.", "The remaining notes are on the crystal's structure and ground state.", "The crystal lies 9 meV per atom above another structure of this formula, one built by analogy with a form of Bi₂Te₂S, in space group R-3m.", "The ground state's band edges weren't searched for again with spin–orbit coupling, so its gap with that may be too wide."], "on_the_method": {"known_error": "Twenty donors' levels were 0.13 eV from measured ones on average, but the eight deeper than 0.1 eV were 0.3 off and the worst 1.2."}}, "run_times": {"this_property": ["Our DFT code, r²SCAN single point, 2 runs (20 atoms): 18 s (20 k-points) and 24 s (84 k-points) on 4 vCPUs.", "Our DFT code, r²SCAN single point with band energies, 3 runs (20 atoms, 20 k-points): from 26 s (bands at 24 k-points) to 33 s (bands at 18 k-points) on 4 vCPUs (Intel Xeon), summing to 91 s.", "Our DFT code, HSE06 single point with band energies (20 atoms, 32 k-points, bands at 4 k-points): 3.4 min on 32 vCPUs (AMD EPYC).", "Our DFT code, r²SCAN single point with band energies (20 atoms, 63 k-points, bands at 4 k-points): 36 s on 4 vCPUs (AMD EPYC).", "Our DFT code, r²SCAN DFPT Γ-point phonons, permittivity and Born charges with their ground state (20 atoms, 40 k-points, further k-points of its own for the field's response): 3.8 min on 16 vCPUs (AMD EPYC).", "pydefect, finite-size charge corrections, 11 runs: 2 to 4 s each on 4 vCPUs, summing to 34 s.", "Its runs, timed or not, include those on the perfect crystal, and the semilocal search for the defect's structures."]}}